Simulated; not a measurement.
{"film": "phosphosilicate glass with one P to eight Si", "gas": "Ne", "method": "Plane-wave PAW DFT in VASP 6.6.1, at Γ, in fixed periodic cells with one neutral molecule or atom of the gas. The learned potential PET-MAD-S 1.6, with D3, proposed the sites and paths, and chose the optimiser's steps. Any structure here was then relaxed on r²SCAN+rVV10's own forces, with a cutoff of 400 eV and VASP's standard PAW datasets for most non-metals. Those settings also gave the vibrations, and leave multiple bonds such as N₂'s about 1% too long. Energies are single points at those structures, with more accurate datasets and a cutoff of 600 eV, in r²SCAN+rVV10, rev-vdW-DF2, PBE0-D3(BJ) and r²SCAN. The last lacks long-range dispersion, and any of them may prefer another site or path than the first's. Spin is assumed to be absent. Energies have no zero-point or thermal term, unless they say so.", "cells": "The film is modelled by 5 periodic cells, with no surface, which were chosen from 12 for a low energy and a wide gap. Each was built from chosen groups, with no dangling bond, by Wooten, Winer and Weaire's bond switching on our own rough springs, at a chosen 2.2 g/cm³, so its chemistry is assumed, and a deposited film has more defects. The learned potential PET-MAD-S 1.6 then relaxed each, with or without a brief anneal, and kept whichever of 50 or more local disturbances lowered it, and r²SCAN+rVV10 relaxed it to zero stress. This case tried 5 of them, with their atoms relaxed again in VASP.", "check_against_measurements": "This case has no verdict of its own. r²SCAN+rVV10's medians, with zero-point energy, were compared with measurements by marks that were set beforehand. Plain, melt-quenched amorphous SiO₂ passes, against silica glass. For He, Ne, H₂, O₂, Ar and N₂ the barriers to diffusion are off by 0.11 eV (14%) on average, and the permeabilities, at 200 to 1,000 °C, by a factor of 5. With Kr too, the permeabilities' activation energies are off by 0.16 eV (19%). Ar's barriers are too high, and O₂'s and N₂'s too low. SiO₂ of ordinary density that was built by bond switching is too open: its permeabilities are about 30 times too high, and their activation energies just miss their mark of 25%. A looser set of four barriers to diffusion, whose real films may differ from these cells, is off by 44%, and misses its mark of 35%. He's in amorphous ZrSiO₄ is within 1%, and water's is too low by under 10% in SiO₂ and by about a quarter in porous SiCOH, but H₂'s in hydrogenated carbon is six times too high. Against membranes that probably have pores or defects, with no mark, the activation energies of He and H₂ in SiC:H are six to eight times too high, and in the most methylated SiCOH, He's is about 20% too high and CO₂'s a third of the measured one. So a deposited film may pass a gas far more easily than these cells do.", "known_errors": "These are of the barrier to permeation in r²SCAN+rVV10, with percentages of the values' mean size. A case's cells scatter by 0.42 eV (37%) on average, as a standard deviation, so a median of five is itself rough. In cells of 22 films, nearly all of light elements, eight k-points or single points in a second code (our DFT code) each moved it by under 0.01 eV (under 1%) on average. Relaxing at the final settings moved it by 0.02 eV (1%), mostly through one cell that fell by a fifth. In the learned potential, eight copies of the cell with one molecule lowered it by 0.04 eV (3%) on average, and by up to 0.12 eV, in the 20 that converged. A harder search from another seed gave the same value, to 0.03 eV, in 24 of 28 cells, a lower one in two, a higher one in one, and no path in one. ", "film_alone": {"atoms_in_a_cell": {"Si": 32, "P": 4, "O": 74}, "density_g_per_cm3": 2.31, "median_gap_at_Γ_eV": {"r²SCAN+rVV10": 5.77, "rev-vdW-DF2": 5.05, "PBE0-D3(BJ)": 7.79, "r²SCAN": 5.9}}, "definitions": "A cell's path is the lowest that was found on which the gas can go on without end, in any one direction, through the periodic film. A window is a narrow place between two voids, and a top is a maximum of the energy along a path. The barrier to permeation is the highest top's energy minus the free gas's, and is negative where the whole path lies below that. The barrier to diffusion is that top's energy minus the cell's lowest site's, for a gas that has come to equilibrium among the sites. The gas has to stay whole, with no new covalent bond, though it may bind to a metal's ion, and H₂O, NH₃, HF and H₂ to any cation. Nothing here includes pinholes, cracks, grain boundaries, pores wider than a cell or transport after a reaction, any of which can carry far more in a real film. The potential searched the windows, dropping any hop in which the gas reacts, and it alone shows that a path joins up. DFT converged those of its tops that could be the highest, and their rivals, and then relaxed to both sides of the highest. A ring is a loop of the film's bonds at that top. The gas is followed in straight lines from the top to the minima on both sides, and may cross the smallest ring well before or after the top, which counts only if that ring is still whole. A larger ring is also named if one was found around the gas at the top. A top's lowest vibration is taken for the one along the path, and is left out. The gas's vibrations are harmonic, with the film held. One whose force constant is negative or under 0.05 eV/Å² is listed as soft, and is raised to that wherever it's used. The film's strain energy is that of its atoms as they stand, with the gas taken away, minus the relaxed film's. Two of the film's atoms count as bonded up to 0.33 Å beyond their covalent radii's sum, but not a metal to a metal, Si or Ge, nor two cations that only share an edge. A bond is listed as broken or made only if their distance also changes by more than 0.5 Å.", "cells_with_a_value": 5, "median_barrier_to_permeation_eV": {"r²SCAN+rVV10": 0.27, "rev-vdW-DF2": 0.45, "PBE0-D3(BJ)": 0.4, "r²SCAN": 0.38}, "methods_with_dispersion_agree_on_that": {"on_the_sign": true, "spread_eV": 0.18, "as_a_percent_of_r²SCAN+rVV10's": 67}, "median_barrier_to_diffusion_eV": {"r²SCAN+rVV10": 0.42, "rev-vdW-DF2": 0.55, "PBE0-D3(BJ)": 0.49, "r²SCAN": 0.44}, "r²SCAN+rVV10's_medians_with_the_gas's_zero-point_energy_eV": {"permeation": 0.29, "diffusion": 0.44}, "rough_permeability": {"about": "By transition-state theory at each cell's highest top alone: (kT/h) × (q_top/q_gas) × exp(−E/kT) × L²/(3V) ÷ RT. E is the barrier to permeation with no zero-point energy, L the path's repeat and V the cell's volume. q_top is the partition function of the gas's vibrations there, less the lowest, and q_gas the free ideal gas's in a unit volume, both from the bottoms of their wells. Every method takes r²SCAN+rVV10's vibrations. For a dilute gas, the flux through a film is this times the difference in pressure, divided by the thickness. It leaves out other paths and tops, tunnelling, the film's own motion and any change in the film on heating. It's therefore uncertain by a power of ten at best, and by many where the barrier is high, the film is cold or the cells differ.", "median_log10_of_mol_per_m_s_Pa": {"25 °C": {"r²SCAN+rVV10": -18.7, "rev-vdW-DF2": -21.6, "PBE0-D3(BJ)": -20.9, "r²SCAN": -20.5}, "200 °C": {"r²SCAN+rVV10": -16.9, "rev-vdW-DF2": -18.7, "PBE0-D3(BJ)": -18.3, "r²SCAN": -18.0}, "400 °C": {"r²SCAN+rVV10": -15.9, "rev-vdW-DF2": -17.2, "PBE0-D3(BJ)": -16.9, "r²SCAN": -16.8}, "900 °C": {"r²SCAN+rVV10": -14.9, "rev-vdW-DF2": -15.7, "PBE0-D3(BJ)": -15.5, "r²SCAN": -15.4}}, "r²SCAN+rVV10's_in_each_cell": {"25 °C": [-22.7, -18.7, -22.2, -18.4, -18.4], "200 °C": [-19.5, -16.9, -19.2, -16.6, -16.7], "400 °C": [-17.8, -15.9, -17.6, -15.7, -15.8], "900 °C": [-16.1, -14.9, -16.0, -14.8, -14.9]}}, "by_cell": {"cell 1": {"search": "The potential tried 74 windows and relaxed 23 hops among 15 sites, in 11,419 force calls. The path repeats after 11.6 Å. DFT was run at 2 of its 9 tops, and at 6 of rival paths.", "highest_top": {"energy_above_the_free_gas_eV": {"r²SCAN+rVV10": 0.5, "rev-vdW-DF2": 0.65, "PBE0-D3(BJ)": 0.68, "r²SCAN": 0.62}, "r²SCAN+rVV10": {"it_is": "a converged saddle", "zero-point_energy_above_the_free_gas's_eV": 0.03, "gas's_wavenumbers_per_cm": [220, 290], "nearest_contacts_Å": "Ne···O 2.40, Ne···O 2.46, Ne···O 2.47, Ne···O 2.50, Ne···O 2.62, Ne···O 2.90", "gas's_Bader_charge": -0.03, "from_its_centre_to_the_untouched_film's_nearest_atom_Å": 2.13, "film's_largest_move_Å": "O 0.33", "film's_strain_energy_eV": 0.19, "film's_bonds_changed": "none", "film's_atoms_within_4_Å_of_that_centre": "O -1.82 -1.26 -0.91; O -0.91 1.60 1.63; O 1.48 1.88 0.61; O 0.71 -2.14 -1.09; O 2.51 -0.15 -0.72; O -2.78 0.82 0.03; Si 0.57 2.14 1.88; Si -0.84 -2.48 -1.39; Si 2.29 -1.73 -1.00; Si 2.71 1.40 -0.29; Si -2.40 1.06 1.62; P -3.15 -0.45 -0.80; O -2.61 -0.34 2.37; O 1.20 1.34 3.14; O 2.88 -2.60 0.24; O 2.73 2.43 -1.53; O -3.28 0.19 -2.25"}}, "barrier_to_diffusion_eV": {"r²SCAN+rVV10": 0.66, "rev-vdW-DF2": 0.74, "PBE0-D3(BJ)": 0.75, "r²SCAN": 0.68}, "the_step_across_that_top_in_r²SCAN+rVV10": {"gas's_move_Å": 4.1, "film's_largest_move_Å": 0.2, "smallest_ring_found_that_the_gas_passes_through": "Si₅PO₆", "top_above_the_minima_on_its_two_sides,_at_the_relaxations'_settings_eV": [0.52, 0.65]}}, "cell 2": {"search": "The potential tried 73 windows and relaxed 19 hops among 18 sites, in 9,449 force calls. The path repeats after 11.4 Å. DFT was run at 1 of its 7 tops, and at 2 of rival paths.", "highest_top": {"energy_above_the_free_gas_eV": {"r²SCAN+rVV10": 0.27, "rev-vdW-DF2": 0.44, "PBE0-D3(BJ)": 0.38, "r²SCAN": 0.38}, "r²SCAN+rVV10": {"it_is": "a converged saddle", "zero-point_energy_above_the_free_gas's_eV": 0.03, "gas's_wavenumbers_per_cm": [170, 230], "nearest_contacts_Å": "Ne···O 2.41, Ne···O 2.43, Ne···O 2.51, Ne···O 2.83, Ne···O 3.05, Ne···Si 3.11", "gas's_Bader_charge": -0.03, "from_its_centre_to_the_untouched_film's_nearest_atom_Å": 2.21, "film's_largest_move_Å": "O 0.27", "film's_strain_energy_eV": 0.11, "film's_bonds_changed": "none", "film's_atoms_within_4_Å_of_that_centre": "O -0.17 2.01 -1.33; O 1.71 -1.72 0.08; O -1.73 -1.01 1.51; O -1.94 1.56 1.35; O 0.28 2.76 1.27; Si -2.78 0.20 1.38; Si 1.37 -2.39 1.52; Si 0.11 3.22 -0.28; O 1.40 -1.29 2.68; O -0.13 0.16 -3.33; Si -0.86 2.28 2.33; Si -0.26 1.75 -2.91; O -0.10 -3.06 1.49; Si -1.57 -2.56 1.85; Si 2.64 -2.18 -1.15; O -0.29 1.28 3.49; O -3.73 -0.09 0.09; O 3.54 -0.89 -1.62; O 1.72 -2.73 -2.36"}}, "barrier_to_diffusion_eV": {"r²SCAN+rVV10": 0.42, "rev-vdW-DF2": 0.55, "PBE0-D3(BJ)": 0.47, "r²SCAN": 0.44}, "the_step_across_that_top_in_r²SCAN+rVV10": {"gas's_move_Å": 6.5, "film's_largest_move_Å": 0.0, "smallest_ring_found_that_the_gas_passes_through": "Si₁₀PO₁₁", "top_above_the_minima_on_its_two_sides,_at_the_relaxations'_settings_eV": [0.43, 0.43]}}, "cell 3": {"search": "The potential tried 74 windows and relaxed 25 hops among 20 sites, in 14,964 force calls. The path repeats after 11.5 Å. DFT was run at 1 of its 3 tops, and at 3 of rival paths.", "highest_top": {"energy_above_the_free_gas_eV": {"r²SCAN+rVV10": 0.47, "rev-vdW-DF2": 0.65, "PBE0-D3(BJ)": 0.63, "r²SCAN": 0.58}, "r²SCAN+rVV10": {"it_is": "the highest of a few structures that were relaxed across the path, as no saddle converged near the proposed one", "zero-point_energy_above_the_free_gas's_eV": 0.03, "gas's_wavenumbers_per_cm": [240, 260], "nearest_contacts_Å": "Ne···O 2.46, Ne···O 2.50, Ne···O 2.51, Ne···O 2.53, Ne···O 2.55, Ne···O 2.66", "gas's_Bader_charge": -0.03, "from_its_centre_to_the_untouched_film's_nearest_atom_Å": 2.25, "film's_largest_move_Å": "O 0.89", "film's_strain_energy_eV": 0.19, "film's_bonds_changed": "none", "film's_atoms_within_4_Å_of_that_centre": "O -0.56 -2.38 0.29; O -1.12 1.34 -1.79; O 1.64 1.79 -0.63; O -0.31 -0.77 2.39; O 0.88 1.54 1.83; O -0.93 -1.32 -2.12; Si -0.50 0.13 -2.67; O 1.11 0.21 -2.68; Si 1.38 2.57 0.74; Si -0.79 -2.22 1.87; Si 0.62 0.42 2.95; Si -0.83 -2.68 -1.26; Si 2.16 1.24 -2.05; O -3.54 -0.69 0.60; O 0.22 3.69 0.61; O 3.04 -2.29 -0.76; O -3.54 1.51 -0.57; Si -1.69 2.80 -2.16; O 2.48 -2.62 1.68"}}, "barrier_to_diffusion_eV": {"r²SCAN+rVV10": 0.63, "rev-vdW-DF2": 0.74, "PBE0-D3(BJ)": 0.7, "r²SCAN": 0.64}, "the_step_across_that_top_in_r²SCAN+rVV10": {"gas's_move_Å": 5.1, "film's_largest_move_Å": 1.1, "smallest_ring_found_that_the_gas_passes_through": "Si₆O₆", "top_above_the_minima_on_its_two_sides,_at_the_relaxations'_settings_eV": [0.49, 0.34]}}, "cell 4": {"search": "The potential tried 71 windows and relaxed 10 hops among 17 sites, in 4,835 force calls. The path repeats after 11.9 Å. DFT was run at 1 of its 4 tops, and at 0 of rival paths.", "highest_top": {"energy_above_the_free_gas_eV": {"r²SCAN+rVV10": 0.26, "rev-vdW-DF2": 0.45, "PBE0-D3(BJ)": 0.38, "r²SCAN": 0.37}, "r²SCAN+rVV10": {"it_is": "a converged saddle", "zero-point_energy_above_the_free_gas's_eV": 0.02, "gas's_wavenumbers_per_cm": [120, 260], "nearest_contacts_Å": "Ne···O 2.46, Ne···O 2.46, Ne···O 2.62, Ne···O 2.68, Ne···Si 2.70, Ne···O 2.88", "gas's_Bader_charge": -0.03, "from_its_centre_to_the_untouched_film's_nearest_atom_Å": 2.15, "film's_largest_move_Å": "O 0.35", "film's_strain_energy_eV": 0.14, "film's_bonds_changed": "none", "film's_atoms_within_4_Å_of_that_centre": "O 1.66 0.39 1.77; O -1.27 -0.63 -2.02; O -0.25 -1.56 2.10; O -0.26 1.78 -1.99; Si -1.63 0.94 -1.94; O 1.85 2.20 0.00; Si 1.29 -1.09 2.36; O -2.55 1.23 -0.65; P 2.46 1.55 1.15; O 2.25 -2.13 1.57; Si -2.25 -1.88 -1.99; O -3.34 -0.25 1.39; O -1.70 -3.07 -1.07; O 0.50 -3.65 0.32; Si -3.53 1.16 0.62"}}, "barrier_to_diffusion_eV": {"r²SCAN+rVV10": 0.42, "rev-vdW-DF2": 0.53, "PBE0-D3(BJ)": 0.45, "r²SCAN": 0.43}, "the_step_across_that_top_in_r²SCAN+rVV10": {"gas's_move_Å": 4.0, "film's_largest_move_Å": 0.1, "smallest_ring_found_that_the_gas_passes_through": "Si₉PO₁₀", "top_above_the_minima_on_its_two_sides,_at_the_relaxations'_settings_eV": [0.25, 0.43]}}, "cell 5": {"search": "The potential tried 71 windows and relaxed 11 hops among 18 sites, in 7,479 force calls. The path repeats after 11.6 Å. DFT was run at 1 of its 3 tops, and at 0 of rival paths.", "highest_top": {"energy_above_the_free_gas_eV": {"r²SCAN+rVV10": 0.25, "rev-vdW-DF2": 0.43, "PBE0-D3(BJ)": 0.4, "r²SCAN": 0.36}, "r²SCAN+rVV10": {"it_is": "a converged saddle", "zero-point_energy_above_the_free_gas's_eV": 0.03, "gas's_wavenumbers_per_cm": [180, 250], "nearest_contacts_Å": "Ne···O 2.49, Ne···O 2.50, Ne···O 2.58, Ne···O 2.61, Ne···O 2.69, Ne···O 2.74", "gas's_Bader_charge": -0.03, "from_its_centre_to_the_untouched_film's_nearest_atom_Å": 2.21, "film's_largest_move_Å": "O 0.29", "film's_strain_energy_eV": 0.1, "film's_bonds_changed": "none", "film's_atoms_within_4_Å_of_that_centre": "O 0.19 -2.38 -0.72; O -0.83 1.20 2.02; O 1.88 -0.51 -1.69; O -0.62 2.51 -0.31; O -0.42 1.15 -2.39; O -0.17 -1.39 2.35; Si 1.73 -1.96 -1.01; Si -0.84 2.62 1.28; Si -0.30 0.06 3.04; P -1.07 2.30 -1.79; O 2.59 -1.89 0.35; Si -1.08 -3.18 -1.30; O -2.40 -2.27 -1.55; O 1.19 0.45 3.52; O -2.64 2.26 -1.67; Si 3.18 0.18 -2.36; O 0.41 3.51 1.83"}}, "barrier_to_diffusion_eV": {"r²SCAN+rVV10": 0.4, "rev-vdW-DF2": 0.54, "PBE0-D3(BJ)": 0.49, "r²SCAN": 0.42}, "the_step_across_that_top_in_r²SCAN+rVV10": {"gas's_move_Å": 5.7, "film's_largest_move_Å": 0.1, "smallest_ring_found_that_the_gas_passes_through": "Si₇P₂O₉", "larger_ring_found_around_the_gas_at_the_top": "Si₉PO₁₀", "top_above_the_minima_on_its_two_sides,_at_the_relaxations'_settings_eV": [0.41, 0.41]}}}, "run_times": ["r²SCAN+rVV10 relaxation and vibrations of the free gas, in VASP (1 atoms): 50 s on 16 vCPUs (AMD EPYC).", "single points in r²SCAN+rVV10, then rev-vdW-DF2, then r²SCAN, then PBE0-D3(BJ), in VASP, 16 runs (1 to 111 atoms): 209 to 2,184 s each on 16 vCPUs (AMD EPYC, Intel Xeon).", "r²SCAN+rVV10 relaxation of the film alone, in VASP, 6 runs (110 atoms): 235 to 526 s each on 16 vCPUs (AMD EPYC, Intel Xeon).", "the search for sites and paths with the learned potential PET-MAD-S 1.6, 5 runs (111 atoms): 1,059 to 2,750 s each on 16 vCPUs (AMD EPYC).", "r²SCAN+rVV10 relaxation of the gas at a site, in VASP, 20 runs (111 atoms): 150 to 1,398 s each on 16 vCPUs (AMD EPYC, Intel Xeon).", "r²SCAN+rVV10 search for the saddle at a top, in VASP, 17 runs (111 atoms): 293 to 990 s each on 16 vCPUs (AMD EPYC, Intel Xeon).", "r²SCAN+rVV10 relaxations from both sides of the highest top, in VASP, 5 runs (111 atoms): 1,060 to 2,199 s each on 16 vCPUs (AMD EPYC).", "single points in r²SCAN+rVV10, in VASP, 10 runs (110 atoms): 247 to 783 s each on 16 vCPUs (AMD EPYC, Intel Xeon).", "r²SCAN+rVV10 vibrations of the gas in the held film, in VASP, 10 runs (111 atoms): 327 to 704 s each on 16 vCPUs (AMD EPYC, Intel Xeon)."]}